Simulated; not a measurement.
{"material": "amorphous Zr₆₁Al₂₀B₁₉", "family": "amorphous metals", "design": {"base": "Zr", "second": "Al", "second_percent": 20, "third": "B", "third_percent": 19, "fourth": null, "fourth_percent": 0}, "nominal_atomic_percent": {"Al": 20.0, "B": 19.0, "Zr": 61.0}, "method": "One cell of this glass, which learned potentials quenched from the melt and DFT then relaxed. One cell's values scatter about the glass's. So fast a quench leaves more disorder than a real glass has, and the composition may really crystallise or unmix. VASP then calculated the cells in r²SCAN at one k-point, without spin. A cell counts as relaxed if no force is over 0.15 eV/Å. For the moduli, our DFT code relaxed the atoms of this cell further, to a tolerance of 0.01 eV/Å, in r²SCAN at one k-point, at VASP's volume and with spin treated as in VASP. Atoms moved by up to 0.23 Å, so the moduli are of a slightly different structure from the other values'. Our DFT code then relaxed the atoms again under each of six strains, at ±1%. A cell gives no moduli if an atom then moves by over 0.15 Å. One k-point is coarse for a metal, so a finer mesh could move the moduli either way. The moduli are Voigt's averages, an upper bound. Neighbours are counted within the mean of their solid-angle shells (but within 0.4 Å of the sum of their covalent radii for a pair of B or P with B, Si, P or Ge), and their means are over the atoms. The mean bond length averages each kind of bond's median. The formation energy is from the elements' crystals and molecules, whose runs had their own cutoff and k-meshes, with no correction.", "check_against_measurements": {"summary": "Against measurements on amorphous metals, this method's mean error, and its root-mean-square error in a change, were: density 3% high and 9% (31 cases); Young's modulus 9% low and 17% (58 cases, and 2 with no value). Over amorphous materials of all sorts, they were 1% high and 2% for 50 bond lengths, and 1% high and 13% for 53 coordination numbers. No formation energy or thermal conductivity was compared. Magnetisations were compared almost only for alloys rich in Fe, Co and Ni. The spins start parallel, so a dilute alloy can keep a moment here and really be no ferromagnet, as Co₄₅Y₅₅ did, with 0.12 T. Moduli for which DFT relaxed the atoms under strain, as here, weren't compared with measurements. In those that were, a learned potential proposed how the atoms shift, which relaxes them less fully, and so gives stiffer values. So this record's method is probably further below measured moduli, on average, than that comparison shows.", "properties": {"density": {"bar": "missed, with an error in a change of 9%, against a bar of 5.5% and 80% for predicting no change", "least_change_taken_as_resolved": "10%"}, "Young's modulus": {"bar": "unchecked", "least_change_taken_as_resolved": "22%"}}}, "atoms_in_the_cell": {"Al": 19, "B": 19, "Zr": 60}, "density_g_per_cm3": 5.667, "youngs_modulus_gpa": 97.173, "mean_coordination": 11.612, "mean_bond_length_angstrom": 2.936, "formation_energy_ev_per_atom": -0.254, "bulk_modulus_gpa": 104.361, "shear_modulus_gpa": 36.129, "failures": [], "structure_from_the_learned_potential": {"cubic_cell_side_angstrom": 12.22, "positions_angstrom": {"Al": [[4.512, 10.158, 11.865], [10.815, 5.409, 0.357], [3.229, 4.284, 6.404], [10.537, 2.021, 8.336], [8.248, 6.69, 4.007], [9.844, 1.766, 10.807], [3.336, 0.502, 4.349], [0.171, 6.798, 2.134], [6.957, 11.022, 10.587], [5.559, 5.26, 1.599], [5.763, 2.565, 9.032], [11.25, 1.634, 3.556], [0.352, 10.537, 11.345], [1.017, 4.077, 2.069], [1.784, 8.426, 3.402], [6.618, 6.344, 8.918], [8.789, 2.395, 3.221], [2.294, 10.829, 2.615], [2.468, 7.249, 9.877]], "B": [[0.248, 10.456, 7.611], [3.342, 7.59, 4.575], [9.566, 10.223, 1.002], [7.096, 2.169, 6.815], [10.465, 11.061, 5.19], [4.064, 1.564, 1.452], [3.699, 9.882, 7.505], [11.1, 9.568, 0.457], [1.583, 3.966, 9.868], [8.188, 2.794, 12.123], [11.754, 10.151, 9.252], [5.408, 9.707, 7.291], [9.683, 8.827, 12.016], [6.978, 7.217, 1.938], [6.62, 7.171, 10.95], [11.488, 9.909, 5.992], [9.096, 4.072, 11.393], [7.028, 6.57, 0.27], [4.661, 11.23, 6.829]], "Zr": [[4.765, 11.596, 9.071], [3.537, 3.493, 0.171], [6.626, 7.785, 6.249], [5.544, 1.181, 11.559], [1.043, 5.846, 7.944], [1.091, 2.786, 7.818], [1.552, 8.959, 6.155], [4.034, 3.226, 3.545], [1.844, 8.681, 0.488], [1.332, 2.711, 4.845], [6.403, 2.53, 1.695], [9.075, 6.307, 7.334], [3.84, 7.259, 7.033], [6.481, 1.283, 4.46], [7.276, 9.039, 0.199], [2.009, 9.827, 9.312], [1.359, 5.511, 11.713], [11.227, 4.417, 9.848], [9.829, 10.756, 10.691], [9.402, 1.478, 5.896], [4.287, 9.939, 4.957], [11.204, 8.289, 7.909], [9.678, 7.714, 1.792], [8.316, 4.92, 1.585], [1.539, 5.858, 4.83], [11.502, 9.834, 3.186], [4.438, 6.917, 11.871], [3.03, 1.741, 9.593], [10.676, 4.658, 3.441], [0.672, 2.415, 11.553], [4.584, 8.55, 2.26], [10.157, 11.261, 7.578], [7.951, 9.148, 8.633], [6.553, 4.459, 11.213], [0.444, 11.898, 5.012], [7.066, 11.282, 6.305], [11.051, 4.259, 6.44], [8.94, 6.642, 10.78], [8.218, 0.247, 0.59], [0.174, 0.229, 9.407], [2.98, 6.107, 2.223], [2.619, 0.043, 12.061], [5.321, 6.158, 4.246], [10.462, 2.733, 1.054], [3.81, 4.814, 9.267], [5.893, 4.509, 6.886], [7.159, 9.371, 3.277], [9.114, 11.778, 3.381], [5.06, 8.638, 9.534], [2.344, 11.956, 7.175], [7.964, 4.128, 5.21], [11.209, 7.25, 4.907], [4.588, 1.525, 6.71], [1.622, 1.376, 2.238], [8.365, 3.784, 8.64], [7.927, 0.735, 8.818], [5.141, 11.725, 2.108], [9.155, 9.084, 5.545], [11.685, 7.873, 10.934], [11.361, 12.072, 1.022]]}}, "structure_relaxed_by_dft": {"cubic_cell_side_angstrom": 12.197, "positions_angstrom": {"Al": [[4.509, 10.139, 11.725], [10.731, 5.415, 0.388], [3.337, 4.374, 6.316], [10.536, 2.047, 8.276], [8.236, 6.714, 4.058], [9.741, 1.705, 10.692], [3.353, 0.454, 4.342], [0.154, 6.823, 2.047], [7.069, 11.04, 10.449], [5.455, 5.289, 1.618], [5.541, 2.587, 9.257], [11.332, 1.872, 3.487], [0.385, 10.535, 11.39], [0.817, 4.077, 1.983], [1.831, 8.426, 3.376], [6.597, 6.315, 8.939], [8.801, 2.396, 3.186], [2.163, 10.867, 2.586], [2.232, 7.232, 9.729]], "B": [[0.245, 10.411, 7.727], [3.392, 7.586, 4.551], [9.566, 10.231, 1.113], [7.149, 1.992, 6.457], [10.399, 11.115, 5.337], [4.114, 1.547, 1.337], [3.67, 9.91, 7.445], [11.098, 9.559, 0.548], [1.714, 3.775, 10.051], [8.126, 2.777, 12.0], [11.787, 10.09, 9.369], [5.368, 9.714, 7.174], [9.65, 8.829, 12.083], [7.051, 7.276, 2.017], [6.543, 7.153, 10.969], [11.517, 9.995, 6.111], [9.029, 4.141, 11.373], [6.8, 6.646, 0.377], [4.635, 11.273, 6.752]], "Zr": [[4.79, 11.61, 9.006], [3.479, 3.438, 12.178], [6.61, 7.83, 6.219], [5.576, 1.017, 11.578], [1.029, 5.733, 7.708], [1.196, 2.776, 7.85], [1.543, 8.977, 6.123], [4.144, 3.155, 3.548], [1.944, 8.712, 0.51], [1.426, 2.728, 4.934], [6.424, 2.547, 1.661], [9.051, 6.252, 7.345], [3.772, 7.292, 7.035], [6.506, 1.074, 4.294], [7.25, 9.107, 0.222], [2.104, 9.885, 9.35], [1.293, 5.481, 11.689], [11.179, 4.396, 9.832], [9.865, 10.739, 10.774], [9.487, 1.438, 5.793], [4.284, 9.879, 4.9], [11.257, 8.253, 7.978], [9.646, 7.722, 1.881], [8.229, 4.974, 1.614], [1.569, 5.866, 4.706], [11.453, 9.706, 3.294], [4.275, 6.881, 11.698], [2.896, 1.646, 9.548], [10.57, 4.703, 3.431], [0.558, 2.228, 11.526], [4.654, 8.397, 2.213], [10.141, 11.258, 7.705], [7.996, 9.112, 8.56], [6.479, 4.52, 11.283], [0.383, 11.92, 4.811], [7.134, 11.212, 6.289], [11.023, 4.195, 6.369], [8.854, 6.68, 10.814], [8.21, 0.289, 0.652], [0.186, 0.221, 9.374], [2.892, 6.028, 2.156], [2.639, 0.04, 12.028], [5.32, 6.11, 4.316], [10.372, 2.721, 0.98], [3.724, 4.861, 9.209], [6.011, 4.237, 7.055], [7.224, 9.419, 3.294], [9.235, 11.775, 3.37], [5.142, 8.672, 9.433], [2.266, 11.915, 7.058], [7.825, 4.079, 5.126], [11.17, 7.154, 5.04], [4.617, 1.554, 6.675], [1.783, 1.493, 2.188], [8.398, 3.824, 8.843], [7.783, 0.912, 8.635], [5.076, 11.6, 2.0], [9.198, 9.019, 5.643], [11.64, 7.897, 10.999], [11.479, 11.976, 1.229]]}}, "run_times": ["tight r²SCAN relaxation in our DFT code, 6 runs (98 to 102 atoms): 24 to 70 s each on 16 vCPUs (AMD EPYC, Intel Xeon).", "r²SCAN relaxations in our DFT code at a strain of each sign, 13 runs (98 to 102 atoms): 35 to 129 s each on 16 vCPUs (AMD EPYC, Intel Xeon)."]}